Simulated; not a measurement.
{"formula": "ZrRuAl5", "space_group": "P4/mmm", "property": "electric field gradients and quadrupole couplings", "method": {"name": "r²SCAN", "program": "dft", "known_error": "In our tests on 74 crystals, 83 quadrupole couplings of various elements lay typically 10% from the measured ones, and within 25% four times in five, though small ones can be far off."}, "notes": ["The gradients are for atoms at rest. Vzz is the tensor's principal value of largest size. A coupling is the size of eQVzz/h, for the isotope's tabulated quadrupole moment Q (Stone, IAEA, INDC(NDS)-0833, 2021). A site's number counts its element's sites in the structure's order."], "caution": "Some of these results are doubtful; see the notes after them.", "structure": {"cell": {"a": 4.173, "c": 6.799}, "sites": [["Zr", "1a", 0, 0, 0], ["Ru", "1b", 0, 0, 0.5], ["Al", "1c", 0.5, 0.5, 0], ["Al", "4i", 0, 0.5, 0.3017]], "relaxed_in": "r²SCAN", "starting_structure": "a calculated one from the Alexandria database"}, "values": {"sites": {"Zr": {"Vzz_1e21_V_per_m2": -4.74, "asymmetry": 0.0, "isotope": "91Zr", "quadrupole_coupling_size_MHz": 20.2, "highest_NQR_line_MHz": 6.05}, "Ru": {"Vzz_1e21_V_per_m2": 0.06, "asymmetry": 0.0, "isotope": "101Ru", "quadrupole_coupling_size_MHz": 0.716, "highest_NQR_line_MHz": 0.215}, "Al1": {"Vzz_1e21_V_per_m2": 1.37, "asymmetry": 0.0, "Vzz_axis": "along c", "isotope": "27Al", "quadrupole_coupling_size_MHz": 4.84, "highest_NQR_line_MHz": 1.45}, "Al2": {"Vzz_1e21_V_per_m2": 4.29, "asymmetry": 0.61, "Vzz_axis": "at right angles to c", "isotope": "27Al", "quadrupole_coupling_size_MHz": 15.2, "highest_NQR_line_MHz": 4.3}}}, "ground_state": {"method": "r²SCAN", "program": "dft", "energy_above_hull_meV_per_atom": 41, "magnetic_order": "none"}, "notes_on_the_results": {"notes": ["By Löwdin's projections, Al1's p orbital along the axis of Vzz holds 0.71 electrons, and the two across it 0.77 each on average; Al2's p orbital along the axis of Vzz holds 0.56 electrons, and the two across it 0.76 each on average. These counts move charge from anions to cations, so they compare only between sites with like neighbours, and to about 0.03 electron. In our tests such counts followed large changes of a gradient, but not always those of about 10%.", "At Zr and Ru, a coarser mesh of k-points may change the gradient by up to a quarter, or by 0.04 × 10²¹ V/m² where it is small."]}, "run_times": {"this_property": ["r²SCAN single point with electric field gradients (7 atoms, 3,200 k-points): 8 s on 16 vCPUs (AMD EPYC).", "r²SCAN single point with electric field gradients (7 atoms, 1,536 k-points): 13 s on 4 vCPUs (AMD EPYC).", "r²SCAN single point (7 atoms, 720 k-points): 10 s on 4 vCPUs (AMD EPYC).", "Together these used 3.7 vCPU-minutes."]}}